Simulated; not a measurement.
{"material": "ZrW₂ on CdSe(0001)", "family": "metallic compounds on III–V and II–VI semiconductors", "design": {"semiconductor": "CdSe", "face": "(0001)", "contact": "ZrW2"}, "name": "ZrW₂ on CdSe(0001)", "semiconductor": "CdSe", "semiconductor_face": "(0001)", "contact": "ZrW2", "contact_structure": "relaxed from COD 1540828", "contact_space_group": "Fd-3m", "spin": "none, so any magnetic order is left out", "terminating_element": null, "segregated_element": null, "method": "Periodic cells of alternating semiconductor and contact, each with two interfaces and its own orientation of the contact, which takes the strain. The learned potential PET-MAD chose each cell's endings and arrangement. Our DFT code then relaxed all but the semiconductor's middle in r²SCAN (PAW, 480 eV). A barrier joins r²SCAN's Fermi level to the bulk's HSE06 band edges through the electrostatic potential in that middle, with spin–orbit coupling in the valence edge. It is the named face's, and the interface energy is the mean of that face's and the opposite one's. The interface energy is against the bulk semiconductor and the strained contact, whose strain energy is the learned potential's, at the chemical potentials given, which are in the middle of any range that is left free, and against the pure element for any added atoms. That with no reservoir has each cell at the potentials that favour it least, of those that the two crystals allow. A relaxation has settled once its forces are under 0.12 eV/Å and the next step promises under 0.03 eV, or once they are under 0.35 eV/Å and two steps have gained under 0.03 eV.", "check_against_measurements": {"summary": "This method failed its comparison with measurements on such contacts. Against 47 published barriers of cleanly laid contacts on III–V crystals, nearly all pure metals and two on an antimony-covered face, it was 0.30 eV off (root mean square), and 0.19 eV too low on average. The difference between two contacts on one crystal was 0.22 eV off, which is worse than the 0.17 eV of predicting none, though the difference between two semiconductors under one metal did beat that. These compounds, the ordered alloys and interface energies are unchecked. So these values are this method's, and aren't known to be a real contact's.", "properties": {}}, "notes": ["with one cell, the barrier is that of the arrangement found, and another search could give a different one", "on this polar face the barrier is rough, as the potential's slope in the semiconductor's middle is followed in a straight line to the face", "every interface is clean and at 0 K; the search lets the outer 3 to 4 Å of each crystal mix, which for a reactive metal can take up most or all of the contact, as that may be only 11 Å thick", "the search is short and can miss the lowest arrangement, and the barriers have no image lowering or band bending", "the k-mesh is shifted to leave out the zone's centre, so states at a band's very edge aren't sampled; a negative barrier means that the Fermi level lies in the band, and its size is rough", "VASP supplied the band edges' small steps from the k-mesh to the true extrema, and the spin–orbit shift", "the search could add or remove outer atoms, so the element that meets the contact needn't be the one that usually ends this face", "the comparison with measurements above has no II–VI crystal; in a separate one, electron barriers on ZnS, ZnTe and CdTe were nearly 0.4 eV too low"], "caution": "Some of these results are doubtful; see the notes after them.", "electron_barrier_eV": -0.58, "hole_barrier_eV": 2.0, "hse06_band_gap_eV": 1.41, "interface_energy_J_per_m2": 0.25, "interface_energy_with_no_reservoir_J_per_m2": 0.87, "values_are": "means over the cells", "cells_without_a_result": 0, "barrier_standard_error_eV": 0.14, "barrier_standard_error_is": "from the 0.14 eV by which such a contact's cells usually scatter", "chemical_potentials_against_the_elements_eV": {"Cd": -0.76, "Se": -0.76, "Zr": -0.21, "W": -0.1}, "cells": [{"contact_face": "(100)", "contact_strains_percent": [-1.4, -5.1], "area_angstrom2": 81.8, "formula": "Cd34Se41W42Zr26", "electron_barrier_eV": -0.58, "hole_barrier_eV": 2.0, "interface_energy_J_per_m2": 0.25, "rough_electron_barrier_at_the_opposite_face_eV": 0.06, "depth_of_the_deepest_atom_whose_bonding_differs_from_the_bulks_angstrom": 4.3, "k_mesh": [4, 4, 1], "largest_force_eV_per_angstrom": 0.086, "relaxation_settled": true, "thickest_mixed_layer_angstrom": 1.0, "contact_atoms": 68, "contact_atoms_over_3.6_angstrom_from_the_semiconductors": 42, "structure_from_the_learned_potential": {"lattice_angstrom": [[0.0, 7.528, 0.0], [-10.865, -3.764, 0.0], [-3.047, -1.667, 40.76]], "species": ["W", "W", "W", "W", "W", "W", "Zr", "Zr", "Zr", "W", "W", "W", "W", "W", "W", "Zr", "Zr", "Zr", "Se", "Se", "Se", "Se", "Se", "Cd", "Zr", "Cd", "Cd", "Cd", "Se", "Se", "Se", "Se", "Se", "Cd", "Cd", "Cd", "Cd", "Cd", "Se", "Se", "Se", "Se", "Se", "Cd", "Cd", "Cd", "Cd", "Cd", "Se", "Se", "Se", "Se", "Se", "Cd", "Cd", "Cd", "Cd", "Cd", "Se", "Se", "Se", "Se", "Se", "Cd", "Cd", "Cd", "Cd", "Cd", "Se", "Se", "Se", "Se", "Se", "Cd", "Cd", "Cd", "Cd", "Cd", "Se", "Se", "Se", "Se", "Se", "Cd", "Cd", "Cd", "Cd", "Cd", "Zr", "Se", "Se", "Se", "Se", "Se", "Se", "Zr", "Zr", "Zr", "W", "W", "W", "W", "W", "W", "Zr", "Zr", "Zr", "W", "W", "W", "W", "W", "W", "Zr", "Zr", "Zr", "W", "W", "W", "W", "W", "W", "Zr", "Zr", "Zr", "W", "W", "W", "W", "W", "W", "Zr", "Zr", "Zr", "W", "W", "W", "W", "W", "W", "Zr", "Zr", "Zr"], "cartesian_positions_angstrom": [[-3.551, 0.078, -17.064], [-5.354, 1.95, -17.068], [-1.752, 5.717, -17.036], [-8.987, -1.818, -17.049], [-7.188, 3.808, -17.065], [-10.808, 0.071, -17.014], [-4.489, 4.801, -16.146], [-8.066, 0.975, -16.123], [-0.813, 0.992, -16.055], [-5.443, 0.005, -15.19], [-7.158, -1.78, -15.128], [-3.535, 1.994, -15.052], [-8.975, 3.8, -15.058], [0.006, 5.738, -14.995], [-1.726, 3.828, -14.997], [-2.674, 6.687, -14.196], [-9.862, -0.887, -14.104], [-6.23, 2.86, -14.207], [-3.886, 4.281, -13.483], [-1.449, 1.735, -13.398], [-8.805, 1.684, -13.459], [-4.488, 0.875, -12.928], [-7.905, 4.63, -12.781], [-6.898, -0.352, -12.611], [-10.514, 3.8, -12.577], [-1.102, 4.838, -12.105], [-9.652, -0.502, -11.128], [-6.658, 1.276, -10.509], [-10.843, 3.827, -9.696], [-2.138, 3.854, -9.606], [-6.477, 3.715, -9.432], [-4.307, 0.026, -9.359], [-8.726, 0.025, -8.759], [-11.115, -1.308, -8.371], [-6.338, -1.307, -8.366], [-8.755, 2.773, -8.375], [-2.131, 6.27, -8.454], [-4.243, 2.545, -8.413], [-10.865, -1.255, -5.757], [-6.519, -1.255, -5.757], [-8.692, 2.509, -5.757], [-2.173, 6.273, -5.757], [-4.346, 2.509, -5.757], [-8.692, 0.0, -4.877], [-4.346, 0.0, -4.877], [-6.519, 3.764, -4.877], [0.0, 0.0, -4.877], [-2.173, 3.764, -4.877], [-8.692, 0.0, -2.212], [-4.346, 0.0, -2.212], [-6.519, 3.764, -2.212], [0.0, 0.0, -2.212], [-2.173, 3.764, -2.212], [-10.865, -1.255, -1.332], [-6.519, -1.255, -1.332], [-8.692, 2.509, -1.332], [-2.173, 6.273, -1.332], [-4.346, 2.509, -1.332], [-10.865, -1.255, 1.332], [-6.519, -1.255, 1.332], [-8.692, 2.509, 1.332], [-2.173, 6.273, 1.332], [-4.346, 2.509, 1.332], [-8.692, 0.0, 2.212], [-4.346, 0.0, 2.212], [-6.519, 3.764, 2.212], [0.0, 0.0, 2.212], [-2.173, 3.764, 2.212], [-8.692, 0.0, 4.877], [-4.346, 0.0, 4.877], [-6.519, 3.764, 4.877], [0.0, 0.0, 4.877], [-2.173, 3.764, 4.877], [-10.865, -1.255, 5.757], [-6.519, -1.255, 5.757], [-8.692, 2.509, 5.757], [-2.173, 6.273, 5.757], [-4.346, 2.509, 5.757], [-10.876, -1.374, 8.599], [-6.481, -1.259, 8.42], [-8.664, 2.662, 8.391], [-2.162, 6.235, 8.439], [-4.359, 2.432, 8.512], [-8.668, 0.096, 8.71], [-2.211, 3.76, 9.201], [-4.295, -0.092, 9.441], [-6.47, 3.77, 9.385], [-0.011, 7.092, 9.802], [-10.636, -1.586, 11.46], [-9.205, 0.776, 11.458], [-2.384, 0.987, 11.679], [-5.229, 5.334, 11.644], [-8.633, 4.344, 12.125], [-1.592, 4.422, 12.205], [-6.126, 1.789, 12.228], [-0.282, 6.854, 12.883], [-7.426, -0.682, 12.934], [-3.894, 3.138, 13.0], [-8.396, 2.158, 13.674], [-6.587, 4.033, 13.754], [-1.216, 2.206, 13.817], [-10.278, 0.263, 13.799], [-3.015, 0.208, 14.034], [-4.698, -1.524, 14.046], [-9.355, -2.518, 14.782], [-5.682, 1.21, 14.915], [-2.096, 5.01, 14.951], [-10.195, 2.15, 15.764], [-8.408, 0.278, 15.772], [-6.611, -1.61, 15.82], [-4.802, 4.036, 15.85], [-1.156, 0.269, 15.835], [-2.974, 2.169, 15.855], [-3.886, -0.66, 16.903], [-0.254, 3.112, 16.796], [-7.52, 3.099, 16.752], [-6.614, 0.284, 17.788], [-2.973, 4.045, 17.814], [-10.216, -3.487, 17.758], [-4.802, 2.166, 17.806], [-1.155, 5.922, 17.803], [-8.418, -1.608, 17.762], [-2.067, 1.22, 18.792], [-9.318, 1.219, 18.757], [-5.709, 4.981, 18.784], [-4.794, 0.286, 19.783], [-1.165, 4.043, 19.77], [-8.416, 4.041, 19.746], [-6.607, 2.163, 19.763], [-2.98, 5.925, 19.787], [-10.22, -1.603, 19.753], [-3.888, 3.104, 20.763], [-0.266, 6.864, 20.746], [-7.508, -0.659, 20.742], [-6.603, 4.044, 21.733], [-2.982, 0.28, 21.76], [-10.23, 0.273, 21.732], [-4.792, -1.59, 21.756], [-1.176, 2.162, 21.75], [-8.412, 2.161, 21.732], [-2.086, 4.973, 22.735], [-9.324, -2.55, 22.672], [-5.687, 1.232, 22.741]]}, "structure_relaxed_in_r2scan": {"lattice_angstrom": [[0.0, 7.528, 0.0], [-10.865, -3.764, 0.0], [-3.054, -1.695, 40.809]], "species": ["W", "W", "W", "W", "W", "W", "Zr", "Zr", "Zr", "W", "W", "W", "W", "W", "W", "Zr", "Zr", "Zr", "Se", "Se", "Se", "Se", "Se", "Cd", "Zr", "Cd", "Cd", "Cd", "Se", "Se", "Se", "Se", "Se", "Cd", "Cd", "Cd", "Cd", "Cd", "Se", "Se", "Se", "Se", "Se", "Cd", "Cd", "Cd", "Cd", "Cd", "Se", "Se", "Se", "Se", "Se", "Cd", "Cd", "Cd", "Cd", "Cd", "Se", "Se", "Se", "Se", "Se", "Cd", "Cd", "Cd", "Cd", "Cd", "Se", "Se", "Se", "Se", "Se", "Cd", "Cd", "Cd", "Cd", "Cd", "Se", "Se", "Se", "Se", "Se", "Cd", "Cd", "Cd", "Cd", "Cd", "Zr", "Se", "Se", "Se", "Se", "Se", "Se", "Zr", "Zr", "Zr", "W", "W", "W", "W", "W", "W", "Zr", "Zr", "Zr", "W", "W", "W", "W", "W", "W", "Zr", "Zr", "Zr", "W", "W", "W", "W", "W", "W", "Zr", "Zr", "Zr", "W", "W", "W", "W", "W", "W", "Zr", "Zr", "Zr", "W", "W", "W", "W", "W", "W", "Zr", "Zr", "Zr"], "cartesian_positions_angstrom": [[-3.551, 0.104, -17.11], [-5.361, 1.97, -17.095], [-1.749, 5.736, -17.085], [-8.979, -1.8, -17.1], [-7.197, 3.832, -17.122], [-10.804, 0.085, -17.063], [-4.497, 4.832, -16.223], [-8.075, 0.991, -16.162], [-0.809, 1.006, -16.131], [-5.439, 0.026, -15.231], [-7.148, -1.802, -15.174], [-3.532, 2.019, -15.119], [-8.998, 3.802, -15.133], [0.018, 5.757, -15.075], [-1.734, 3.867, -15.064], [-2.641, 6.697, -14.241], [-9.865, -0.898, -14.141], [-6.248, 2.844, -14.246], [-3.947, 4.305, -13.598], [-1.451, 1.714, -13.495], [-8.818, 1.67, -13.465], [-4.501, 0.882, -12.968], [-7.898, 4.622, -12.832], [-6.922, -0.353, -12.644], [-10.518, 3.831, -12.645], [-1.001, 4.83, -12.192], [-9.635, -0.549, -11.171], [-6.62, 1.298, -10.554], [-10.834, 3.809, -9.693], [-2.135, 3.83, -9.588], [-6.483, 3.714, -9.352], [-4.284, 0.037, -9.319], [-8.739, -0.011, -8.746], [-11.104, -1.334, -8.39], [-6.354, -1.282, -8.392], [-8.772, 2.714, -8.399], [-2.104, 6.25, -8.484], [-4.224, 2.556, -8.421], [-10.865, -1.255, -5.757], [-6.519, -1.255, -5.757], [-8.692, 2.509, -5.757], [-2.173, 6.273, -5.757], [-4.346, 2.509, -5.757], [-8.692, 0.0, -4.877], [-4.346, 0.0, -4.877], [-6.519, 3.764, -4.877], [0.0, 0.0, -4.877], [-2.173, 3.764, -4.877], [-8.692, 0.0, -2.212], [-4.346, 0.0, -2.212], [-6.519, 3.764, -2.212], [0.0, 0.0, -2.212], [-2.173, 3.764, -2.212], [-10.865, -1.255, -1.332], [-6.519, -1.255, -1.332], [-8.692, 2.509, -1.332], [-2.173, 6.273, -1.332], [-4.346, 2.509, -1.332], [-10.865, -1.255, 1.332], [-6.519, -1.255, 1.332], [-8.692, 2.509, 1.332], [-2.173, 6.273, 1.332], [-4.346, 2.509, 1.332], [-8.692, 0.0, 2.212], [-4.346, 0.0, 2.212], [-6.519, 3.764, 2.212], [0.0, 0.0, 2.212], [-2.173, 3.764, 2.212], [-8.692, 0.0, 4.877], [-4.346, 0.0, 4.877], [-6.519, 3.764, 4.877], [0.0, 0.0, 4.877], [-2.173, 3.764, 4.877], [-10.865, -1.255, 5.757], [-6.519, -1.255, 5.757], [-8.692, 2.509, 5.757], [-2.173, 6.273, 5.757], [-4.346, 2.509, 5.757], [-10.825, -1.388, 8.556], [-6.452, -1.207, 8.374], [-8.624, 2.684, 8.377], [-2.166, 6.215, 8.416], [-4.338, 2.388, 8.491], [-8.646, 0.112, 8.782], [-2.182, 3.724, 9.201], [-4.267, -0.128, 9.578], [-6.41, 3.823, 9.335], [-0.015, 7.103, 9.794], [-10.618, -1.545, 11.494], [-9.265, 0.86, 11.463], [-2.355, 1.014, 11.64], [-5.294, 5.369, 11.565], [-8.658, 4.349, 12.157], [-1.628, 4.424, 12.141], [-6.106, 1.761, 12.274], [-0.279, 6.87, 12.862], [-7.456, -0.701, 12.921], [-3.915, 3.17, 12.971], [-8.389, 2.138, 13.715], [-6.6, 3.999, 13.778], [-1.223, 2.221, 13.833], [-10.291, 0.251, 13.829], [-3.048, 0.24, 13.999], [-4.732, -1.534, 14.006], [-9.346, -2.521, 14.827], [-5.684, 1.206, 14.93], [-2.111, 5.008, 14.934], [-10.218, 2.15, 15.765], [-8.422, 0.283, 15.767], [-6.616, -1.606, 15.822], [-4.819, 4.036, 15.831], [-1.177, 0.266, 15.827], [-2.987, 2.171, 15.852], [-3.899, -0.657, 16.871], [-0.264, 3.111, 16.788], [-7.524, 3.1, 16.744], [-6.625, 0.281, 17.788], [-2.99, 4.049, 17.804], [-10.227, -3.486, 17.763], [-4.804, 2.163, 17.808], [-1.168, 5.923, 17.784], [-8.427, -1.608, 17.768], [-2.076, 1.219, 18.778], [-9.325, 1.216, 18.753], [-5.718, 4.985, 18.773], [-4.8, 0.284, 19.776], [-1.173, 4.041, 19.766], [-8.424, 4.04, 19.746], [-6.615, 2.162, 19.764], [-2.986, 5.923, 19.771], [-10.231, -1.608, 19.757], [-3.894, 3.104, 20.771], [-0.271, 6.861, 20.754], [-7.516, -0.663, 20.755], [-6.61, 4.04, 21.738], [-2.994, 0.273, 21.757], [-10.233, 0.263, 21.734], [-4.798, -1.599, 21.748], [-1.182, 2.157, 21.753], [-8.425, 2.155, 21.727], [-2.091, 4.967, 22.736], [-9.337, -2.548, 22.689], [-5.696, 1.232, 22.761]]}}], "notes_on_the_results": {"notes": ["in cell 1 the two interfaces together are rich in the semiconductor's anions, as the search could choose among a face's endings and add atoms; a real contact with fewer to draw on could have another barrier", "at electron barriers under 0.16 eV the Fermi level is inside r²SCAN's own conduction band, whose electrons may hold the barrier up", "the search could add or remove atoms at the chemical potentials given, as if from a reservoir, and the interface energy includes what that gained; had the two crystals been their only source, with pure elements left over, the same cells would give 0.87 J/m², or less if those elements reacted in turn", "the calculated gap is 0.2 to 0.4 eV narrower than the measured one"]}, "run_times": ["structure search with the learned potential PET-MAD, 2 runs (123 to 143 atoms): 738 to 776 s each on 16 vCPUs (AMD EPYC).", "r²SCAN relaxation in our DFT code (143 atoms): 428 s on 16 vCPUs (Intel Xeon).", "r²SCAN single point in our DFT code (143 atoms): 449 s on 60 vCPUs (AMD EPYC)."]}